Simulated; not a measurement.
{"formula": "BaRuF6", "space_group": "R-3m", "property": "altermagnetism and spin splitting", "method": {"name": "r²SCAN", "program": "dft", "known_error": "Its classing of a given order agreed with a second analysis for all 137 antiferromagnets in our tests, so it is as sure as the calculated order and structure."}, "notes": ["These values belong to the calculated collinear order, which may well not be the real one, and another order would have others.", "The remaining notes are on the crystal's structure and ground state.", "r²SCAN can choose the wrong magnetic order, or give one to a crystal that really has none."], "caution": "The crystal's structure or ground state is in some doubt; see the notes after the results.", "structure": {"cell": {"a": 7.496, "c": 7.205}, "sites": [["Ba", "3a", 0, 0, 0], ["Ru", "3b", 0, 0, 0.5], ["F", "18h", 0.1183, 0.8817, 0.6607]], "relaxed_in": "r²SCAN", "starting_structure": "a calculated one, made by putting other elements into a structure from the Materials Project or the Crystallography Open Database and relaxing it with the learned potential PET-OMat"}, "values": {"is_altermagnet": false, "largest_spin_moment_within_a_sphere_μB": 1.18}, "ground_state": {"method": "r²SCAN", "program": "dft", "energy_above_hull_meV_per_atom": 0, "magnetic_order": "antiferromagnetic"}, "notes_on_the_results": {"notes": ["In the calculated order, spins are opposed in 2/3 of the Ru–Ru pairs at 4.95 Å and in 2/3 at 6.47 Å. The real crystal's pattern can be another.", "It isn't an altermagnet, since a translation takes one spin's atoms to the other's, which makes the two spins' bands the same at every k-point. None of the orders that were searched is one.", "The remaining notes are on the crystal's structure and ground state.", "In its magnetic order, a distortion strains the crystal by up to 1.6% and shifts atoms by up to 0.01 Å, which is averaged out in the structure that is given.", "Without a U, the gap in r²SCAN of a compound with moments on an open d shell can be several times too narrow.", "The ground state leaves out spin–orbit coupling, which is strong on Ru, and can change or remove the moments, and with them the order and any gap."]}}